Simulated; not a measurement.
{"material": "amorphous SiO₂/largely crystalline HfO₂ with an oxide layer of 75% Na and 25% Sn", "family": "dipole layers between amorphous silica and largely crystalline hafnia", "design": {"dopant": "Sn", "codopant": "Na", "share": 75}, "added_cations_1e14_per_cm2": {"Na": 5.44, "Sn": 1.81}, "method": "Learned potentials made this structure. NEP89 quenched the two films, and PET-MAD relaxed them, and then, with every mass set to 25 u, melted the middle of the stack at 5000 K, held it at 3200 K for 4.5 ps, cooled it to 1400 K in 9 ps and then to 100 K, and relaxed it. r²SCAN at 500 eV (PAW, Γ point, dipole correction) then relaxed it for up to 12 steps, towards 0.12 eV/Å. Atoms tagged 0 stayed where the potentials put them, and those tagged 2 moved as one body. The undoped stacks' and crystalline oxides' values were calculated beforehand in the DFT code, with the same PAW files. A threshold shift is the vacuum step of a blank, which is the same stack with a layer of HfO₂, less this stack's.", "check_against_measurements": "This method missed its check: for six elements, differences between mean shifts were 0.32 V off, where 0.25 was allowed and predicting no change gives 0.44. That supports a large change's direction, and not its size. The other quantities are unchecked. No measured shift was compared for Na. No measured shift was compared for Sn.", "limits": "There is no silicon channel, gate metal or fixed charge, and the layer was put at the interface by hand. The potentials have no explicit long-range electrostatics. PET-MAD's energies favour large dipoles more than r²SCAN's do, so it probably exaggerates differences between layers. The slab's free faces can set its gap. The melt's height is fixed by an assumed volume for each oxide, which the added thickness mostly repeats.", "note": "This is one small glass. Its step scatters from glass to glass by 0.6 to 1.2 V, depending on the layer, so only the mean of many is a prediction. A state's shares are as the DFT code divides it among the atoms, and another division would give other shares.", "zero_of_the_shifts": "The blank only adds HfO₂ to HfO₂, which should shift nothing, yet its vacuum step lies 0.26 ± 0.05 V from that of the stack with no layer, for an unknown cause. So the zero of these shifts is unsure by about that much, and those from the blank were mostly more negative than the measured ones.", "threshold_shift_of_all_cells_V": {"mean": -1.238, "standard_error": 0.077, "cells": 121, "mean_from_the_stack_with_no_layer": -0.966}, "r2SCAN": {"vacuum_step_hafnia_less_silica_eV": 1.323, "slab_gap_eV": 2.704, "highest_filled_state_shares": {"O": 0.96, "Si": 0.0, "Hf": 0.04, "Na": 0.0, "Sn": 0.0}, "lowest_empty_state_shares": {"O": 0.59, "Si": 0.36, "Hf": 0.0, "Na": 0.04, "Sn": 0.01}, "threshold_shift_V": -2.931, "largest_force_left_eV_per_angstrom": 0.118, "dopants": {"Na": {"effective_coordination_number": 4.73, "oxygen_bond_angstrom": 2.432, "share_of_its_oxygens_on_Si": 0.68, "share_of_its_oxygens_on_Hf": 0.36}, "Sn": {"effective_coordination_number": 5.43, "oxygen_bond_angstrom": 2.039, "share_of_its_oxygens_on_Si": 0.64, "share_of_its_oxygens_on_Hf": 0.36}}, "Si_O_Si_bridges": 42, "oxygens_on_one_Si": 13, "O_O_bonds": 0}, "structure_from_the_learned_potentials": {"cell_angstrom": [10.5, 10.5, 28.0], "elements": "O O O Si O Si O Si O O O Si Si O Si O Si O O Si O O O Si Si O O O Si Si O Si O Si O Si O Si O Si O O Si O Si O O O O Si O O O O O O O O O O Si O Si O Si O O O O O Si O Hf Hf O Hf O O O O O O Hf O Hf Hf O Hf O Hf O O O O O Hf Hf Hf O O Hf O Hf O O O O Hf Hf O O O Hf O O O Hf O O Hf O O O Hf O O O O O O Hf O Hf O O O Hf O O Hf O O Hf O O O Na O Na Na O Na O Sn O Sn Na Na O", "tags": "111010011010001111101001000000111001010101100100101101010011110010001110222112122122121111221112111212121121212122121122212221212111212212121221111111111111111", "positions_angstrom": [[6.989, 6.336, 14.363], [4.816, 3.604, 13.195], [4.66, 0.285, 9.594], [3.048, 6.274, 8.253], [5.736, 5.996, 9.743], [3.704, 4.766, 5.788], [3.866, 1.414, 7.298], [3.584, 10.383, 10.775], [2.064, 7.46, 14.485], [5.513, 8.206, 5.173], [7.075, 5.297, 11.88], [8.765, 9.824, 6.106], [5.03, 0.634, 8.115], [2.208, 0.648, 5.349], [1.63, 5.31, 11.036], [4.013, 9.117, 11.587], [5.722, 7.32, 8.839], [9.149, 7.765, 10.826], [8.479, 1.613, 9.604], [8.962, 6.721, 6.297], [3.23, 5.291, 14.686], [8.94, 5.704, 7.577], [10.147, 10.12, 5.261], [2.906, 6.614, 15.561], [7.987, 1.631, 8.092], [7.657, 6.452, 5.326], [0.04, 3.918, 8.734], [5.44, 9.821, 7.224], [5.764, 9.775, 5.617], [8.961, 4.293, 8.373], [3.515, 1.209, 11.76], [7.716, 8.6, 10.914], [2.38, 2.962, 10.072], [3.611, 1.467, 5.698], [2.461, 5.691, 5.185], [7.483, 6.494, 12.866], [8.666, 0.412, 7.296], [9.355, 0.57, 10.457], [1.766, 6.825, 7.432], [1.052, 0.069, 8.841], [6.324, 6.992, 7.371], [7.933, 4.478, 9.602], [3.942, 3.837, 14.533], [6.371, 1.542, 8.165], [6.106, 6.777, 5.765], [8.206, 10.142, 11.192], [8.414, 3.063, 7.443], [5.112, 5.533, 5.362], [0.849, 1.648, 8.67], [1.471, 6.856, 5.823], [6.731, 8.393, 9.602], [10.184, 9.982, 9.546], [4.819, 0.511, 5.021], [2.937, 4.98, 11.897], [8.879, 8.308, 6.702], [4.838, 3.768, 15.867], [3.632, 4.993, 7.408], [3.628, 3.132, 5.375], [2.235, 10.126, 9.825], [0.498, 4.156, 11.115], [10.15, 7.53, 12.173], [7.001, 7.947, 12.222], [1.202, 9.896, 5.768], [1.726, 8.403, 5.288], [6.561, 4.763, 10.436], [1.096, 9.805, 7.372], [4.09, 7.516, 8.451], [7.354, 10.024, 5.289], [4.27, 7.381, 16.031], [3.571, 0.56, 17.717], [0.71, 2.864, 10.006], [10.402, 6.494, 5.555], [4.052, 9.324, 22.545], [9.309, 9.319, 22.557], [5.199, 0.571, 22.979], [5.53, 0.871, 17.548], [1.893, 4.056, 19.165], [0.272, 2.319, 21.16], [10.012, 8.026, 15.575], [5.524, 5.822, 21.16], [5.195, 4.073, 22.974], [6.732, 7.426, 19.301], [4.048, 5.82, 22.544], [8.055, 2.319, 20.974], [3.033, 1.02, 15.675], [1.39, 0.571, 21.442], [4.64, 2.673, 18.523], [0.237, 7.815, 17.675], [9.407, 4.141, 19.044], [8.343, 5.771, 18.867], [0.275, 9.32, 21.162], [8.05, 5.822, 20.973], [1.317, 0.733, 19.286], [6.866, 4.175, 19.34], [4.574, 5.832, 18.262], [1.385, 7.569, 21.438], [5.703, 4.106, 17.572], [2.714, 2.109, 18.81], [9.268, 7.558, 19.133], [2.759, 0.575, 22.917], [0.422, 0.559, 17.365], [10.452, 7.565, 22.972], [2.679, 5.833, 18.834], [5.194, 7.571, 22.975], [1.464, 9.217, 16.871], [7.16, 0.627, 19.229], [8.013, 0.571, 22.935], [5.692, 7.456, 17.414], [4.049, 2.32, 22.547], [5.045, 0.797, 15.638], [2.798, 5.817, 20.955], [5.829, 9.405, 17.951], [1.386, 4.069, 21.439], [2.804, 9.331, 20.957], [7.019, 5.734, 17.132], [5.53, 9.324, 21.165], [8.224, 2.516, 18.862], [0.144, 8.877, 12.872], [2.755, 4.072, 22.913], [9.307, 2.316, 22.556], [0.27, 5.818, 21.156], [9.581, 9.625, 17.908], [8.009, 7.571, 22.93], [6.64, 4.071, 21.456], [10.452, 4.068, 22.974], [0.553, 0.564, 15.294], [2.802, 2.318, 20.956], [6.912, 2.494, 17.292], [2.756, 7.573, 22.907], [9.534, 1.895, 17.589], [7.853, 9.158, 18.812], [9.631, 6.013, 17.12], [9.304, 5.817, 22.556], [7.523, 8.183, 16.733], [8.009, 4.07, 22.93], [8.059, 9.328, 20.974], [8.45, 6.824, 15.702], [10.456, 0.568, 22.977], [1.512, 7.389, 19.251], [6.644, 0.572, 21.459], [2.744, 10.149, 14.3], [5.529, 2.321, 21.166], [6.639, 7.572, 21.457], [1.991, 6.259, 16.91], [2.271, 5.792, 9.574], [2.828, 2.642, 14.508], [0.096, 7.61, 9.054], [1.783, 2.184, 17.031], [0.304, 3.941, 17.216], [3.247, 7.279, 12.535], [0.911, 6.704, 11.545], [4.864, 9.993, 13.535], [9.14, 6.624, 13.128], [3.875, 3.184, 11.5], [10.466, 1.636, 11.07], [1.033, 9.155, 14.756], [1.33, 1.428, 13.09], [2.377, 3.097, 7.904], [5.534, 3.53, 10.448]]}, "structure_after_r2SCAN": {"cell_angstrom": [10.5, 10.5, 28.0], "elements": "O O O Si O Si O Si O O O Si Si O Si O Si O O Si O O O Si Si O O O Si Si O Si O Si O Si O Si O Si O O Si O Si O O O O Si O O O O O O O O O O Si O Si O Si O O O O O Si O Hf Hf O Hf O O O O O O Hf O Hf Hf O Hf O Hf O O O O O Hf Hf Hf O O Hf O Hf O O O O Hf Hf O O O Hf O O O Hf O O Hf O O O Hf O O O O O O Hf O Hf O O O Hf O O Hf O O Hf O O O Na O Na Na O Na O Sn O Sn Na Na O", "tags": "111010011010001111101001000000111001010101100100101101010011110010001110222112122122121111221112111212121121212122121122212221212111212212121221111111111111111", "positions_angstrom": [[6.93, 6.057, 14.284], [4.412, 3.144, 13.397], [4.635, 0.232, 9.578], [3.048, 6.274, 8.253], [5.662, 5.857, 9.633], [3.704, 4.766, 5.788], [3.866, 1.414, 7.298], [3.556, 10.28, 10.745], [1.568, 6.754, 14.695], [5.513, 8.206, 5.173], [6.868, 5.153, 11.842], [8.765, 9.824, 6.106], [5.03, 0.634, 8.115], [2.208, 0.648, 5.349], [1.688, 5.28, 11.052], [3.951, 9.024, 11.589], [5.709, 7.254, 8.848], [9.179, 7.698, 10.761], [8.448, 1.577, 9.612], [8.962, 6.721, 6.297], [2.526, 4.461, 14.903], [8.94, 5.704, 7.577], [10.147, 10.12, 5.261], [2.361, 5.835, 15.757], [7.987, 1.631, 8.092], [7.657, 6.452, 5.326], [0.04, 3.918, 8.734], [5.44, 9.821, 7.224], [5.764, 9.775, 5.617], [8.961, 4.293, 8.373], [3.419, 1.076, 11.739], [7.74, 8.495, 10.93], [2.372, 2.894, 10.068], [3.611, 1.467, 5.698], [2.461, 5.691, 5.185], [7.464, 6.282, 12.812], [8.666, 0.412, 7.296], [9.321, 0.526, 10.453], [1.766, 6.825, 7.432], [1.033, 0.059, 8.836], [6.324, 6.992, 7.371], [7.869, 4.412, 9.572], [3.484, 3.162, 14.728], [6.371, 1.542, 8.165], [6.106, 6.777, 5.765], [8.206, 10.059, 11.182], [8.414, 3.063, 7.443], [5.112, 5.533, 5.362], [0.829, 1.636, 8.675], [1.471, 6.856, 5.823], [6.712, 8.292, 9.642], [10.166, 9.966, 9.527], [4.819, 0.511, 5.021], [3.0, 4.947, 11.901], [8.879, 8.308, 6.702], [4.416, 3.187, 16.029], [3.632, 4.993, 7.408], [3.628, 3.132, 5.375], [2.208, 10.033, 9.786], [0.539, 4.132, 11.115], [10.062, 7.281, 12.141], [7.077, 7.789, 12.23], [1.202, 9.896, 5.768], [1.726, 8.403, 5.288], [6.461, 4.639, 10.381], [1.096, 9.805, 7.372], [4.09, 7.516, 8.451], [7.354, 10.024, 5.289], [3.785, 6.516, 16.197], [3.03, -0.152, 17.973], [0.702, 2.83, 10.037], [10.402, 6.494, 5.555], [3.493, 8.587, 22.786], [8.75, 8.582, 22.798], [4.64, -0.166, 23.22], [4.989, 0.154, 17.809], [1.336, 3.333, 19.404], [-0.286, 1.582, 21.402], [9.496, 7.348, 15.763], [4.965, 5.086, 21.401], [4.636, 3.337, 23.215], [6.192, 6.692, 19.532], [3.489, 5.083, 22.785], [7.496, 1.582, 21.215], [2.496, 0.291, 15.94], [0.831, -0.166, 21.684], [4.066, 2.007, 18.714], [-0.281, 7.107, 17.954], [8.856, 3.417, 19.277], [7.812, 5.06, 19.128], [-0.284, 8.584, 21.403], [7.491, 5.086, 21.214], [0.761, 0.022, 19.505], [6.326, 3.462, 19.564], [4.034, 5.118, 18.53], [0.826, 6.833, 21.68], [5.176, 3.412, 17.804], [2.166, 1.41, 19.06], [8.733, 6.85, 19.405], [2.2, -0.161, 23.159], [-0.112, -0.145, 17.629], [9.893, 6.828, 23.213], [2.136, 5.097, 19.077], [4.635, 6.834, 23.217], [0.96, 8.495, 17.12], [6.612, -0.1, 19.455], [7.454, -0.166, 23.177], [5.127, 6.742, 17.672], [3.49, 1.583, 22.788], [4.541, 0.157, 15.909], [2.239, 5.08, 21.196], [5.231, 8.675, 18.195], [0.827, 3.332, 21.681], [2.245, 8.595, 21.198], [6.488, 5.055, 17.327], [4.971, 8.587, 21.406], [7.678, 1.792, 19.106], [-0.105, 8.541, 13.06], [2.196, 3.335, 23.154], [8.748, 1.58, 22.798], [-0.289, 5.081, 21.398], [9.063, 8.909, 18.162], [7.45, 6.834, 23.171], [6.081, 3.334, 21.697], [9.893, 3.331, 23.216], [0.211, -0.114, 15.553], [2.243, 1.582, 21.197], [6.366, 1.783, 17.543], [2.197, 6.836, 23.149], [8.987, 1.17, 17.817], [7.314, 8.433, 19.054], [9.136, 5.342, 17.398], [8.745, 5.08, 22.797], [6.989, 7.527, 17.032], [7.45, 3.333, 23.171], [7.5, 8.592, 21.215], [7.928, 6.201, 16.009], [9.897, -0.169, 23.218], [0.977, 6.653, 19.492], [6.085, -0.165, 21.7], [2.359, 9.408, 14.5], [4.97, 1.584, 21.407], [6.08, 6.835, 21.698], [1.479, 5.536, 17.14], [2.282, 5.753, 9.56], [2.533, 1.838, 14.663], [0.368, 7.639, 9.247], [1.266, 1.501, 17.265], [-0.253, 3.231, 17.458], [3.037, 7.458, 12.988], [0.946, 6.676, 11.511], [4.49, 10.286, 13.588], [9.102, 6.174, 12.834], [3.778, 3.076, 11.548], [10.437, 1.589, 11.069], [0.591, 8.462, 15.028], [1.121, 0.624, 13.177], [2.314, 3.142, 7.913], [5.437, 3.4, 10.472]]}, "run_times": ["melt and quench of 2 cells with the learned potential PET-MAD, 64 runs (159 atoms): 3,221 to 5,228 s each on 4 vCPUs (AMD EPYC, Intel Xeon).", "r²SCAN relaxation, 124 runs (159 atoms): 97 to 925 s each on 16 vCPUs (AMD EPYC, Intel Xeon).", "HSE06 single point, 4 runs (159 atoms): 355 to 766 s each on 16 vCPUs (AMD EPYC, Intel Xeon)."]}